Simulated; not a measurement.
{"formula": "La2CoInO6", "space_group": "P2_1/c", "property": "electric field gradients and quadrupole couplings", "method": {"name": "r²SCAN+U (U = 2.3 eV on Co)", "program": "dft", "known_error": "In our tests on 74 crystals, none a known magnet or with a U, 83 quadrupole couplings lay typically 10% from the measured ones, but small ones can be far off, and in four salts with nearly degenerate d orbitals Fe's Mössbauer splittings were mostly 1.6 to 3 times too large."}, "notes": ["The gradients are for atoms at rest. Vzz is the tensor's principal value of largest size. A coupling is the size of eQVzz/h, for the isotope's tabulated quadrupole moment Q (Stone, IAEA, INDC(NDS)-0833, 2021). A site's number counts its element's sites in the structure's order.", "Spin–orbit coupling is left out, which can move the gradients at and beside In. In our tests it moved some heavy elements' by next to nothing, and Bi's in Bi₂Se₃ by over half.", "The remaining notes are on the crystal's structure and ground state.", "In a compound of low-spin Fe, Co or Ni without moments, the gap in r²SCAN+U can be too wide as well as too narrow."], "values": {"sites": {"La": {"Vzz_1e21_V_per_m2": -12.1, "asymmetry": 0.24, "isotope": "139La", "quadrupole_coupling_size_MHz": 60.4, "highest_NQR_line_MHz": 12.9}, "Co": {"Vzz_1e21_V_per_m2": -0.42, "asymmetry": 0.57, "isotope": "59Co", "quadrupole_coupling_size_MHz": 4.26, "highest_NQR_line_MHz": 0.882}, "In": {"Vzz_1e21_V_per_m2": 1.02, "asymmetry": 0.43, "Vzz_axis": "at 53° to its shortest bond (to O)", "isotope": "115In", "quadrupole_coupling_size_MHz": 19.1, "highest_NQR_line_MHz": 3.14}, "O1": {"Vzz_1e21_V_per_m2": 7.69, "asymmetry": 0.12, "isotope": "17O", "quadrupole_coupling_size_MHz": 4.76, "highest_NQR_line_MHz": 1.42}, "O2": {"Vzz_1e21_V_per_m2": 7.82, "asymmetry": 0.12, "isotope": "17O", "quadrupole_coupling_size_MHz": 4.84, "highest_NQR_line_MHz": 1.45}, "O3": {"Vzz_1e21_V_per_m2": 7.87, "asymmetry": 0.01, "isotope": "17O", "quadrupole_coupling_size_MHz": 4.87, "highest_NQR_line_MHz": 1.46}}}, "structure": {"cell": {"a": 5.593, "b": 5.638, "c": 9.658, "beta": 124.84}, "sites": [["La", "4e", 0.2393, 0.0384, 0.7491], ["Co", "2a", 0, 0, 0], ["In", "2d", 0.5, 0, 0.5], ["O", "4e", 0.1507, 0.224, 0.4527], ["O", "4e", 0.2298, 0.7007, 0.4551], ["O", "4e", 0.3217, 0.0206, 0.2365]], "relaxed_in": "r²SCAN+U (U = 2.3 eV on Co)", "starting_structure": "a calculated one from the Alexandria database"}, "ground_state": {"method": "r²SCAN+U", "program": "dft", "energy_above_hull_meV_per_atom": 28, "magnetic_order": "none"}, "notes_on_the_results": {"notes": ["By Löwdin's projections, In's p orbital along the axis of Vzz holds 0.43 electrons, and the two across it 0.44 each on average. These counts move charge from anions to cations, so they compare only between sites with like neighbours, and to about 0.03 electron. In our tests an imbalance of under 0.2 electron followed the gradient poorly."]}, "run_times": {"this_property": ["r²SCAN+U single point with electric field gradients (20 atoms, 150 k-points): 19 s on 16 vCPUs (Intel Xeon).", "r²SCAN+U single point (20 atoms, 150 k-points): 28 s on 16 vCPUs (Intel Xeon).", "Together these used 13 vCPU-minutes."]}}